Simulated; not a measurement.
{"formula": "Mg3Rh4Si", "space_group": "I4/mmm", "property": "phonon-limited electrical resistivity", "method": {"name": "Harmonic phonons and their coupling to the electrons by linear response in r²SCAN, without spin–orbit coupling, and then the Boltzmann equation, whose result our own script scales to the converged plasma energy", "program": "dft", "known_error": "In our tests it gave 0.35 to 1.6 times the measured resistivities of 37 compounds, and typically 0.85 times."}, "notes": ["The mesh of phonons stands for a supercell 12 Å wide. The electrons' smearing of 0.4 eV, with which the phonons were calculated, can hide a weak charge-density wave. For the sums over the Fermi surface, the phonons and their coupling were interpolated onto a much denser mesh.", "The resistivity that is given without an axis is the inverse of the conductivity's mean over directions, the mean free path is a mean too, and the plasma energy a root mean square.", "In our tests on 20 superconductors, λ in r²SCAN was typically 1.5 times the value inferred from experiment."], "caution": "Some of these results are doubtful; see the notes after them.", "values": {"resistivity_300K_microohm_cm": 4.7, "resistivity_by_axis_300K_microohm_cm": {"a": 4.6, "c": 4.9}, "resistivity_rise_300K_percent_per_K": 0.38, "resistivity_77K_microohm_cm": 0.64, "resistivity_of_8nm_wire_along_best_of_three_axes_300K_microohm_cm": 18, "current_weighted_mean_free_path_300K_nm": 25, "drude_lifetime_300K_fs": 30, "electronic_thermal_conductivity_by_wiedemann_franz_300K_W_per_m_K": 160, "plasma_energy_eV": 5.9, "plasma_energy_by_axis_eV": {"a": 6.0, "c": 5.6}, "root_mean_square_fermi_speed_1e6_m_per_s": 0.76, "states_of_both_spins_at_fermi_level_per_eV_per_atom": 0.32, "electron_phonon_coupling_lambda": 0.15, "transport_electron_phonon_coupling": 0.15, "phonon_energy_below_which_half_of_the_transport_coupling_lies_meV": 18, "phonon_energy_below_which_half_of_the_resistivity_at_77K_lies_meV": 16}, "structure": {"cell": {"a": 4.26, "c": 12.252}, "sites": [["Mg", "2a", 0, 0, 0], ["Mg", "4e", 0, 0, 0.2489], ["Rh", "8g", 0, 0.5, 0.1169], ["Si", "2b", 0, 0, 0.5]], "relaxed_in": "r²SCAN", "starting_structure": "a calculated one from the Alexandria database"}, "ground_state": {"method": "r²SCAN", "program": "dft", "energy_above_hull_meV_per_atom": 1, "magnetic_order": "none"}, "notes_on_the_results": {"notes": ["In μΩ cm, the resistivity is 1207 times the transport coupling, λ_tr, over the square of the plasma energy in eV, times 0.94 for how fully 300 K excites the phonons, and times 0.96 for the rest: the current favours the states that scatter least, and the bands change within kT of the Fermi level. The rise with temperature and the value at 77 K are by Ziman's formula, which at 77 K lay 10 to 80% above the full Boltzmann equation in our tests.", "The wire is a square one along a, the best of three directions at right angles, whose walls scatter every electron diffusely. Wires in other directions may differ: in our two tests on cubic metals, they gave up to 7% more in NiAl, and about twice as much in ReO₃.", "The mean free path isn't scaled to the converged plasma energy, and its convergence with the mesh for the Fermi surface wasn't checked. With an eighth of the points on the mesh for the Fermi surface, the resistivity comes out within 1%, and the wire's differs by under 1%. The full mesh's density of states is within 3% of the converged one. The phonons' own mesh wasn't refined. At q = (0.5, 0, 0.5) in the reciprocal axes of the cell that is given, where a distortion would double the primitive cell, the phonons are merely interpolated, so an instability there could be missed."]}, "run_times": {"this_property": ["r²SCAN single point, 2 runs (8 atoms): 6 s (100 k-points) and 14 s (800 k-points) on 4 vCPUs (Intel Xeon).", "r²SCAN relaxation (8 atoms, 400 k-points, 2 steps): 11 s on 4 vCPUs (Intel Xeon).", "r²SCAN DFPT electron–phonon coupling with its ground state, Boltzmann resistivity and Eliashberg equations (8 atoms, 432 k-points, 16-point q-mesh, 8,192-point fine k- and q-mesh): 70 min on 60 vCPUs (Intel Xeon).", "Together these used 70 vCPU-hours."]}}